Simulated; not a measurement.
{"formula": "C10H12Br4N2Pb", "space_group": "C2/m", "property": "refractive index and optical absorption", "method": {"name": "r²SCAN+rVV10 by independent particles, moved to HSE06's gap, without excitons, local fields, phonons or spin–orbit coupling", "program": "dft", "known_error": "In our tests on 54 crystals with direct gaps over 1.2 eV, it missed the refractive index measured below the gap by 3% on average, while Abbe numbers were about a quarter too high, and absorption near the edge was often only half the measured."}, "notes": ["Local fields would lower the index and the absorption most for light polarised perpendicular to its chains. If p, d or f levels of Pb form a band edge, spin–orbit coupling mixes them, which can brighten a weak or forbidden transition, though not one that parity forbids, and can shrink the spread between polarisations.", "The onsets share the error of HSE06's gap. In our tests on 150 semiconductors to which it gave 1 to 4 eV, HSE06 missed the measured gap by 0.3 eV on average, and was up to about 1 eV too narrow in ionic ones.", "If this is a halide perovskite, its gap with the coupling is far too narrow: in our tests by 0.5 eV with germanium, and in static cubic cells by 1.1 to 2.1 with tin and 1.5 with lead.", "Coordinates of k are in the reciprocal axes of the conventional cell."], "caution": "Some of these results are doubtful; see the notes after them.", "values": {"refractive_index_at_long_wavelengths": 2.04, "electronic_permittivity": 4.15, "refractive_index_at_589_nm": 2.25, "refractive_index_at_589_nm_by_polarisation": {"at 50° from c": 2.1, "at 38° from a": 2.17, "along b": 2.46}, "birefringence_at_long_wavelengths": 0.378, "birefringence_at_589_nm": 0.36, "abbe_number": null, "onset_of_direct_absorption_at_1_per_μm_eV": 1.38, "onset_above_band_gap_eV": 0.13, "onset_of_direct_absorption_at_10_per_μm_eV": 2.63, "direct_absorption_at_589_nm_per_μm": 2.1, "efficiency_of_an_ideal_solar_cell_0.5_μm_thick_by_direct_absorption_percent": 22.0}, "structure": {"cell": {"a": 9.33, "b": 27.819, "c": 6.011, "beta": 102.79}, "sites": [["N", "8j", 0.0896, 0.1531, 0.3546], ["H", "8j", 0.0021, 0.0443, 0.26], ["H", "8j", 0.0737, 0.316, 0.3543], ["H", "8j", 0.1644, 0.0457, 0.4781], ["H", "8j", 0.1564, 0.2395, 0.2111], ["H", "8j", 0.1566, 0.153, 0.2351], ["H", "8j", 0.164, 0.0729, 0.2112], ["Pb", "4g", 0, 0.4212, 0], ["C", "8j", 0.0428, 0.282, 0.4172], ["C", "8j", 0.0479, 0.1112, 0.4222], ["C", "8j", 0.0459, 0.1965, 0.4206], ["C", "8j", 0.0886, 0.2398, 0.3362], ["C", "8j", 0.098, 0.0662, 0.3362], ["Br", "4h", 0, 0.4145, 0.5], ["Br", "4i", 0.2668, 0, 0.9093], ["Br", "8j", 0.2346, 0.3444, 0.0455]], "relaxed_in": "r²SCAN+rVV10", "starting_structure": "a measured one from the Crystallography Open Database"}, "ground_state": {"method": "r²SCAN+rVV10", "program": "dft", "energy_above_hull_meV_per_atom": 160, "magnetic_order": "none"}, "notes_on_the_results": {"notes": ["Every transition is moved up by 0.50 eV, which makes the least direct gap 1.25 eV, as in HSE06. That is also its band gap.", "The transition across r²SCAN+rVV10's least direct gap, at the zone-boundary point k = (0, 1, 0.5), is forbidden or nearly so: its Kane energy 2|p|²/m is under 0.01 eV. The first transition at that point whose mean Kane energy is 1 eV or more lies 2.50 eV higher.", "Some polarisation reaches 1 per μm at 1.28 eV, and at 2.10 eV all of them do, a spread of 0.82 eV. The first polarisation lies along b and the last at 28° from c, 90° apart. In between, the strongest absorption falls back to 0.97 per μm, at 1.66 eV.", "Up to 8 eV, the mean ε₂, smoothed, has peaks of 1.6 at 2.7 eV, 4.7 at 3.8 eV and 5.5 at 5.6 eV.", "Light of 589 nm lies above the direct gap, so the index there is the real part of a complex one, which we haven't tested and which can change fast with the wavelength. The mean index rises by 0.1331 from 656 to 486 nm, for an Abbe number of 9.4, which doesn't count, since the crystal absorbs at or near those wavelengths.", "Sunlight (AM1.5G) offers 37.6 mA/cm² above the band gap of 1.25 eV, of which a film 500 nm thick on a mirror, with no reflection at its front, absorbs 25.4. With only the radiative loss of a perfect absorber with that gap, a film's efficiency would be 22.0%.", "Spin–orbit coupling, which is left out, narrows the least direct gap by 0.08 eV, and may move the onsets by as much.", "The remaining notes are on the crystal's structure and ground state.", "Spin–orbit coupling narrows the gap in r²SCAN+rVV10 little, if at all. In our tests on such compounds of Pb, Bi or Po, that gap was typically 20 to 30% narrower than HSE06's, which may itself be too wide."]}, "run_times": {"this_property": ["HSE06 single point with band energies (58 atoms, 15 k-points, bands at 6 k-points): 53 s on 32 vCPUs (AMD EPYC).", "r²SCAN+rVV10 single point with independent-particle optics, 2 runs (58 atoms, 48 k-points): 57 s (1 k-point for the optics, 73 empty bands) and 37 min (166 empty bands) on 16 vCPUs (AMD EPYC).", "Together these used 11 vCPU-hours."]}}